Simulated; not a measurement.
{"formula": "Zr3CoP2", "space_group": "P2_1/m", "property": "magnetic ground state among collinear orders", "method": {"name": "r²SCAN", "program": "dft", "known_error": "On metals of V to Ni other than oxides and halides in our tests, it told rightly whether a magnet has a net moment or is an antiferromagnet in 82 of 96, made strong magnets' net moments 14% too large on average, and gave moments to 13 of 22 that have no magnetic order. Its competing phases and elements may have used any of our builds. Put on one zero, their energies agreed within 0.13 meV per atom in nine of ten, but about one magnetic run in fifty ended in another state."}, "structure": {"cell": {"a": 10.433, "b": 3.687, "c": 10.449, "beta": 92.52}, "sites": [["Zr", "2e", 0.054, 0.25, 0.3776], ["Zr", "2e", 0.2109, 0.25, 0.7144], ["Zr", "2e", 0.3728, 0.25, 0.4322], ["Zr", "2e", 0.5575, 0.25, 0.1246], ["Zr", "2e", 0.6926, 0.25, 0.82], ["Zr", "2e", 0.8893, 0.25, 0.061], ["Co", "2e", 0.1463, 0.25, 0.146], ["Co", "2e", 0.6249, 0.25, 0.383], ["P", "2e", 0.3009, 0.25, 0.9886], ["P", "2e", 0.4713, 0.25, 0.6845], ["P", "2e", 0.8153, 0.25, 0.4815], ["P", "2e", 0.9661, 0.25, 0.8119]], "relaxed_in": "r²SCAN", "starting_structure": "a calculated one from the Alexandria database"}, "values": {"magnetic_order": "none", "kind_of_order_is_decided_in_this_method": true, "net_moment_μB_per_formula_unit": 0.0}, "ground_state": {"method": "r²SCAN", "program": "dft", "energy_above_hull_meV_per_atom": 0}, "notes_on_the_results": {"notes": ["The crystal's relaxation began in space group Pnma with 24 atoms in the primitive cell, and didn't keep that symmetry.", "No lower state came from starting with parallel or opposed spins."]}}